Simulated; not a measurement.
{"formula": "ZrCl4", "space_group": "P2/c", "property": "large polarons", "method": {"name": "r²SCAN+rVV10, by Fröhlich's model and Feynman's solution of it, from the band masses, the Born charges and the vibrations at Γ, with the response to a field in r²SCAN", "program": "dft", "known_error": "In our tests on six simple semiconductors and halides, the electrons' coupling lay within 20% of the value that follows from measurements in five (listed by Devreese, arXiv:cond-mat/0004497) and was half of it in CuCl (whose measured phonon we took from memory), and holes, edges of d or f bands and compounds of Pb, Bi or Po weren't tested."}, "notes": ["Masses are in electron masses, at the polar phonons' energy from each band edge, and α is the Fröhlich coupling. The model leaves out short-range forces, which can trap a carrier whatever its α.", "Here k is in the reciprocal vectors of the cell that is given.", "The remaining notes are on the crystal's structure and ground state.", "The gap of a halide in r²SCAN+rVV10 is typically 25 to 35% too narrow, by our tests."], "values": {"electron_frohlich_coupling": null, "electron_polaron_binding_meV": null, "electron_polaron_mass_m_e": null, "hole_frohlich_coupling": 4.91, "hole_polaron_binding_meV": 162, "hole_polaron_mass_m_e": null, "mean_longitudinal_polar_phonon_meV": 31}, "structure": {"cell": {"a": 6.307, "b": 7.341, "c": 6.214, "beta": 109.05}, "sites": [["Zr", "2e", 0, 0.1672, 0.25], ["Cl", "4g", 0.2306, 0.1093, 0.9973], ["Cl", "4g", 0.2572, 0.3684, 0.4852]], "relaxed_in": "r²SCAN+rVV10", "starting_structure": "a measured one from the Crystallography Open Database"}, "ground_state": {"method": "r²SCAN+rVV10", "program": "dft", "energy_above_hull_meV_per_atom": 0, "magnetic_order": "none"}, "notes_on_the_results": {"notes": ["ε∞ is 3.27 and ε₀ is 5.93, and 1/ε∞ − 1/ε₀, as a mean over directions, is 0.128. The longitudinal polar modes that screen most lie between 16 and 53 meV. One mean stands for them only roughly.", "Electrons, at a point near k = (0.34, 0, −0.47): the conductivity mass is 3.5, and α uses ⟨√m⟩² = 3.5. Summed over the polar modes, α is 4.99, and with a mean phonon of 32 meV the length √(ħ/2mω) is 5.9 Å. The polaron is bound by 169 meV, and its mass is 16. With the band's anisotropy, the coupling adds to the polaron's mass, to first order, as α = 5.85 would in a round band. The polaron's mass is unsure, since at so strong a coupling it rises steeply with any error in α, and the carrier may trap itself. None of these numbers for the electrons counts as a value, since in r²SCAN+rVV10 another valley at the zone-boundary point k = (0.5, 0.5, 0), or a flat stretch of the band, lies within 0.05 eV of their edge, and the model leaves that out.", "Holes, at Γ: the conductivity mass is 2.2, and α uses ⟨√m⟩² = 2.7. Summed over the polar modes, α is 4.91, and with a mean phonon of 31 meV the length √(ħ/2mω) is 6.7 Å. The polaron is bound by 162 meV, and its mass is 14. With the band's anisotropy, the coupling adds to the polaron's mass, to first order, as α = 6.49 would in a round band. By direction and band, the masses run from about 1.2 to 37 or more, so one mass stands for them only roughly. The polaron's mass counts as no value, since at so strong a coupling it rises steeply with any error in α, and the carrier may trap itself. Many carriers would lie further from the edge than the band was followed, so the conductivity mass and the polaron's mass are rough.", "Each band within 0.12 eV of an edge is calculated out to 0.4 Å⁻¹ from it, and interpolated smoothly between the calculated directions. The conductivity mass is from the carriers' mean squared speed in those bands, by Boltzmann's weights. Their kT is set to two fifths of the phonons' energy, so that a parabolic band's current would be carried at that energy.", "For the coupling and the range of masses, a band is taken as a parabola in each direction, which understates α and the polaron's mass where it flattens further out. Where it doesn't reach the phonons' energy, the parabola is fitted where it comes nearest to that, and is rough. In the coupling, a split-off band counts by its Boltzmann factor at 300 K, or is left out if it's over 0.04 eV away and flat in some direction. A polaron's mass is the conductivity mass times the factor that Feynman's whole solution gives for the ellipsoid that best fits its band."]}, "run_times": {"this_property": ["r²SCAN+rVV10 finite-difference Γ-point phonons with their ground state (10 atoms, 45 k-points): 30 s on 16 vCPUs (AMD EPYC).", "r²SCAN DFPT permittivity and Born charges with their ground state (10 atoms, 45 k-points, further k-points of its own for the field's response): 8 s on 16 vCPUs (AMD EPYC).", "r²SCAN+rVV10 single point with band energies, 2 runs (10 atoms, 45 k-points): 8 s (bands at 105 k-points) and 12 s (bands at 197 k-points) on 16 vCPUs (AMD EPYC).", "r²SCAN+rVV10 single point with band energies, 4 runs (10 atoms, 45 k-points): from 7 s (bands at 1 k-point) to 11 s (bands at 20 k-points) on 4 vCPUs (AMD EPYC), summing to 35 s.", "Together these used 18 vCPU-minutes."]}}